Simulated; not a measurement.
{"formula": "CaAu10Al2", "space_group": "Fmmm", "property": "relaxed structure and formation energy", "method": {"name": "r²SCAN", "program": "dft", "known_error": "On alloys and other crystals with few anions or none in our tests, it missed measured formation enthalpies by 0.05 eV per atom and volumes by 1.5% on average. Its competing phases and elements may have used any of our builds. Put on one zero, their energies agreed within 0.13 meV per atom in nine of ten, but about one magnetic run in fifty ended in another state."}, "notes": ["A learned potential took the relaxation's first steps, and DFT finished it. No distortion of lower symmetry was looked for, except any that an order of spins or orbitals brings, so the crystal may be unstable against one.", "The values with spin–orbit coupling rest on a further run, with no atom moved. All the others leave it out.", "The hull is built from a list of measured and predicted phases of these elements, in the same method. Most of those were relaxed by a learned potential and then loosely by DFT, which in a few left the potential's cell as it was.", "In our tests the cohesive energies of 22 transition metals missed by 0.4 eV per atom on average, and a compound carries its elements' errors in proportion.", "The states at the Fermi level are averaged over about 0.1 eV.", "A label such as Au1 counts that element's sites, in the structure's order.", "The formation energy is relative to fcc Ca, fcc Au and fcc Al.", "Our list of phases has no other structure of this formula, so none was compared."], "values": {"formation_energy_eV_per_atom": -0.357, "energy_above_hull_meV_per_atom": 11, "cohesive_energy_eV_per_atom": 3.7, "band_gap_eV": 0.0, "states_at_fermi_level_per_eV_per_atom": 0.28, "unenhanced_sommerfeld_coefficient_mJ_per_K2_per_mol_of_atoms": 0.66, "density_g_per_cm3": 14.03, "volume_Å3_per_atom": 18.79, "magnetic_order": "none", "formation_energy_with_spin_orbit_eV_per_atom": -0.361, "band_gap_with_spin_orbit_eV": 0.0, "states_at_fermi_level_with_spin_orbit_per_eV_per_atom": 0.29, "dimensions_of_bonding": 3, "is_polar": false, "nearest_neighbours_Å": {"Au–Al": 2.65, "Au–Au": 2.79, "Ca–Au": 3.01}, "neighbours": {"Ca": "16 Au (4 at 3.01, 4 at 3.38 and 8 at 3.61 Å)", "Au1": "10 Au (2 at 2.79, 4 at 2.82 and 4 at 2.97 Å) and 2 Ca at 3.38 Å", "Au2": "2 Al at 2.65 Å, 7 Au at 2.82 to 3.01 Å and 2 Ca at 3.61 Å [1 more Au at 3.59 Å]", "Au3": "2 Al at 2.65 Å, 7 Au (6 at 2.88 to 3.01 and 1 at 3.39 Å) and 1 Ca at 3.01 Å", "Al": "8 Au at 2.65 Å and 2 Al at 2.79 Å"}, "shortest_distances_of_other_pairs_Å": {"Ca–Al": 3.81}, "lowest_mixture_of_other_formulas": [{"formula": "Au4Al", "space_group": "P2_13", "share_of_atoms": 0.462, "formation_energy_eV_per_atom": -0.212, "structure_is_from": "the Materials Project"}, {"formula": "Ca2Au9Al3", "space_group": "C2/c", "share_of_atoms": 0.287, "formation_energy_eV_per_atom": -0.598, "structure_is_from": "Alexandria"}, {"formula": "CaAu6", "space_group": "C2/c", "share_of_atoms": 0.251, "formation_energy_eV_per_atom": -0.388, "structure_is_from": "OQMD"}], "energy_above_that_mixture_meV_per_atom": 11}, "structure": {"cell": {"a": 5.581, "b": 12.331, "c": 14.196}, "sites": [["Ca", "4a", 0, 0, 0], ["Au", "8e", 0.25, 0.25, 0], ["Au", "16m", 0, 0.1147, 0.3735], ["Au", "16m", 0, 0.154, 0.1644], ["Al", "8d", 0.25, 0, 0.25]], "relaxed_in": "r²SCAN", "before_relaxation": {"source": "a calculated one from the Alexandria database", "space_group": "Fmmm", "cell": {"a": 5.645, "b": 12.57, "c": 14.102}, "sites": [["Ca", "4a", 0, 0, 0], ["Au", "8e", 0.25, 0.25, 0], ["Au", "16m", 0, 0.1123, 0.3766], ["Au", "16m", 0, 0.1555, 0.1674], ["Al", "8d", 0.25, 0, 0.25]]}}, "notes_on_the_results": {"notes": ["The relaxed crystal is itself among the listed phases, one from Alexandria.", "No lower state came from starting with parallel spins."]}, "run_times": {"relaxation_and_ground_state": ["The learned potential PET-MAD, first guess at the structure, which DFT may not use (13 atoms): 13 s on 4 vCPUs (AMD EPYC).", "r²SCAN single point, 2 runs (13 atoms): 13 s (160 k-points, light settings) and 15 s (45 k-points, spin-polarised) on 4 vCPUs (AMD EPYC).", "r²SCAN single point, 3 runs (13 atoms): from 7 s (160 k-points, spin-polarised, light settings) to 15 s (384 k-points) on 16 vCPUs (AMD EPYC), summing to 32 s.", "r²SCAN relaxation, 2 runs (13 atoms): 12 s (160 k-points, 5 steps) and 23 s (384 k-points, 6 steps) on 16 vCPUs (AMD EPYC).", "r²SCAN single point with band energies (13 atoms, 240 k-points, bands at 160 k-points): 21 s on 16 vCPUs (AMD EPYC).", "r²SCAN single point with density of states (13 atoms, 81 k-points, 648-point k-mesh for the density of states): 14 s on 16 vCPUs (AMD EPYC).", "r²SCAN+SOC single point with density of states (13 atoms, 81 k-points, 648-point k-mesh for the density of states): 47 s on 16 vCPUs (AMD EPYC).", "Together these used 42 vCPU-minutes."]}}